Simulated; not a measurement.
{"formula": "Ag2TaSe4", "space_group": "P-42m", "property": "optical response and colour of a metal", "method": {"name": "r²SCAN+rVV10", "program": "dft", "known_error": "In our tests on 21 metals, its reflectance near 633 nm missed the measured one by 4 percentage points in the median, but by 19 to 28 in copper, TiN and AuAl₂, and in an earlier test by 38 in VN."}, "notes": ["The spectrum is that of independent particles, without local fields or spin–orbit coupling. The free electrons' damping isn't calculated, but taken as 0.1 eV. The transitions between bands are smeared by 0.1 eV, and their lifetimes, which would smooth peaks and dips, are left out.", "A reflectance is a flat surface's at normal incidence, and the colour is that of its mirror reflection in daylight. They and ε are means over polarisations. The film is free-standing and has that mean ε, and the sunlight is AM1.5G. The sphere is far smaller than the wavelength, and a value for a range is a mean over photon energy. The dip is the lowest clear local minimum from 390 to 750 nm, and its place is only rough.", "r²SCAN+rVV10 puts the filled d bands of Ag too high, so any transitions from them begin too low, in a true metal by some tenths of an eV. Local fields would change ε most for light polarised perpendicular to its layers.", "The lowest plasmon is taken as the first energy at which ε₁ rises through zero with an ε₂ under 2, or under 5 if that zero is sharp. The strongest peak of energy loss can lie far higher."], "structure": {"cell": {"a": 6.078, "c": 5.363}, "sites": [["Ag", "2e", 0.5, 0, 0], ["Ta", "1a", 0, 0, 0], ["Se", "4n", 0.225, 0.225, 0.273]], "relaxed_in": "r²SCAN+rVV10", "starting_structure": "a calculated one from the Alexandria database"}, "values": {"unscreened_plasma_energy_of_free_electrons_eV": 2.07, "polarisation_of_plasmon_and_onset": "along c", "lowest_plasmon_eV": 0.91, "interband_onset_eV": null, "width_of_clear_window_above_plasmon_eV": 0.41, "reflectance_percent": {"450 nm": 28, "550 nm": 18, "633 nm": 16, "650 nm": 16}, "permittivity_at_633_nm": {"ε1": 5.4, "ε2": 1.0}, "dip_in_reflectance": {"wavelength_nm": 740, "reflectance_percent": 12}, "interband_ε2": {"0.5 eV": 6.2, "0.75 eV": 2.8, "1 eV": 1.5, "1.25 eV": 0.51, "1.5 eV": 2.5, "2 eV": 0.94, "3 eV": 6.0, "5 eV": 5.8}, "colour_CIELAB": {"L*": 50, "a*": 3, "b*": -15, "C*": 16}, "sunlight_absorbed_by_an_opaque_piece_percent": 77, "daylight_through_a_10_nm_film_percent": 85, "width_of_hyperbolic_range_eV": 0.0, "absorption_of_a_small_sphere_in_water_um2_per_um3": {"400 to 700 nm": 3.9, "700 to 1350 nm": 5.4}, "mean_interband_ε2_from_800_to_2500_nm": 2.2}, "ground_state": {"method": "r²SCAN+rVV10", "program": "dft", "energy_above_hull_meV_per_atom": 121, "magnetic_order": "none"}, "notes_on_the_results": {"notes": ["The plasmon is given for light polarised along c, since no other principal axis has a lower one. With the transitions between bands, the lowest plasmon lies at 0.91 eV, where that polarisation's ε₁ rises through zero and ε₂, with the free electrons' part, is 1.3. By axis, the lowest plasmons are: 1.03 eV across c and 0.91 eV along c.", "Up to 8 eV, the mean ε₂ of the transitions between bands has local peaks of 2.6 at 1.5 eV, 7.3 at 3.7 eV and 7.2 at 4.7 eV. For light polarised along c, the ε₂ of the transitions between bands is already over 1 at 0.3 eV, the lowest energy that is looked at, so no onset is given. But it falls under 1 higher up. Counting only energies below 5 eV, it stays there longest from 1.66 eV, and that stretch ends at 2.54 eV. It stays under 1 from the plasmon up to 1.32 eV, which is a clear window of 0.41 eV.", "Between 0.5 and 5 eV, a small sphere of it in water absorbs with its most prominent peak at 0.77 eV, where its cross-section for each volume is 28 μm² per μm³ and ε is −3.2 + 1.7i. By 5 eV that cross-section has risen further, to 41. The sphere's plasmon needs ε₁ near −3.5 and a small ε₂.", "From 5.80 eV to 5.94 eV, ε₁ is negative for one polarisation and positive for another, and that is the widest of several such stretches. But to count as hyperbolic it has to be larger in size than ε₂ in both, and no such range is 0.05 eV wide. Within that stretch it comes nearest at 5.88 eV, where ε is −0.32 + 4.6i across c and 1.5 + 4.4i along c."]}, "run_times": {"this_property": ["r²SCAN+rVV10 single point with independent-particle optics (7 atoms, 288 k-points, 118 bands, k·p interpolation between the k-points): 1.8 min on 4 vCPUs (Intel Xeon)."]}}